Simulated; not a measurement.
{"formula": "Mg5PdAu2Sn2", "space_group": "P4/mbm", "property": "Mössbauer parameters", "of": {"nucleus": "119Sn"}, "method": {"name": "r²SCAN", "program": "dft", "known_error": "In our tests its isomer shifts missed 27 measured ones by 0.12 mm/s on average, and its splittings were typically a quarter off, and too large for tin(II)."}, "notes": ["The parameters are for atoms at rest. Velocities are for the γ ray of 23.87 keV.", "The isomer shift is against CaSnO₃ or SnO₂, from the density at the nucleus by a straight line that is fitted to the measured shifts of 27 sites. How well it ranks similar crystals hasn't been tested.", "Spin–orbit coupling is left out, which can move the gradients at and beside Au and Sn. In our tests it moved some heavy elements' by next to nothing, and Bi's in Bi₂Se₃ by over half."], "caution": "Some of these results are doubtful; see the notes after them.", "structure": {"cell": {"a": 11.402, "c": 3.122}, "sites": [["Mg", "2c", 0, 0.5, 0.5], ["Mg", "8j", 0.0327, 0.1942, 0.5], ["Pd", "2a", 0, 0, 0], ["Au", "4g", 0.3627, 0.8627, 0], ["Sn", "4g", 0.1857, 0.6857, 0]], "relaxed_in": "r²SCAN", "starting_structure": "a calculated one from the Alexandria database"}, "values": {"sites": {"Sn": {"isomer_shift_mm_per_s": 2.45, "quadrupole_splitting_mm_per_s": null}}}, "ground_state": {"method": "r²SCAN", "program": "dft", "energy_above_hull_meV_per_atom": 110, "magnetic_order": "none"}, "notes_on_the_results": {"notes": ["At Sn the quadrupole splitting comes out as 0.12 mm/s in size. That isn't given as a value, since a coarser mesh of k-points changes it by 0.25 mm/s."]}, "run_times": {"this_property": ["r²SCAN single point with electric field gradients, 2 runs (20 atoms): 17 s (198 k-points) and 36 s (500 k-points) on 16 vCPUs (Intel Xeon)."]}}